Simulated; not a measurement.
{"formula": "BaPt2Se3", "space_group": "P4_12_12", "property": "band gap", "method": {"name": "HSE06, without phonons or spin–orbit coupling, but for the values that name the coupling", "program": "dft", "known_error": "In our tests on nine compounds of Pd, Pt or Ir without moments, none an oxide, fluoride or chloride, HSE06 missed the measured gap by 0.3 eV on average, either way."}, "notes": ["HSE06's band edges were sought on its k-mesh, at points where the ground state's bands lie at or near their edges, and where its own levels pointed to a narrower gap. So a place that symmetry doesn't fix is usually taken from those bands, and is only rough.", "The change that spin–orbit coupling makes to the gap is from HSE06 made self-consistent with it.", "Coordinates of k are in the reciprocal axes of the conventional cell."], "structure": {"cell": {"a": 7.038, "c": 12.952}, "sites": [["Ba", "4a", 0.1522, 0.1522, 0], ["Pt", "8b", 0.0068, 0.249, 0.3752], ["Se", "4a", 0.7432, 0.7432, 0], ["Se", "8b", 0.1418, 0.2565, 0.7449]], "relaxed_in": "r²SCAN+rVV10", "starting_structure": "a guess, made by putting other elements into another crystal's structure, and relaxing or resizing it with learned potentials"}, "values": {"band_gap_eV": 1.85, "gap_type": "indirect", "valence_top_at": "Γ", "conduction_bottom_at": "near k = (0.4, 0, 0)", "least_direct_gap_eV": 1.99, "least_direct_gap_at": "near k = (0.3, 0, 0)", "band_gap_with_spin_orbit_eV": 1.83, "least_direct_gap_with_spin_orbit_eV": 1.99}, "ground_state": {"method": "r²SCAN+rVV10", "program": "dft", "energy_above_hull_meV_per_atom": 38, "band_gap_eV": 1.1, "band_gap_with_spin_orbit_eV": 1.08, "magnetic_order": "none"}, "notes_on_the_results": {"notes": ["The remaining notes are on the crystal's structure and ground state.", "Another structure of this formula, one built by analogy with a form of BaPt₂S₃, in space group P4_12_12 too but with its atoms arranged differently, lies 32 meV per atom below the crystal."]}, "run_times": {"this_property": ["HSE06 single point with band energies (24 atoms, 32 k-points, bands at 2 k-points): 48 s on 32 vCPUs (AMD EPYC).", "HSE06 single point with band energies (24 atoms, 8 k-points, bands at 2 k-points): 63 s on 16 vCPUs (Intel Xeon).", "HSE06+SOC single point with band energies (24 atoms, 8 k-points, bands at 2 k-points): 4.0 min on 32 vCPUs (Intel Xeon).", "Together these used 2.8 vCPU-hours."]}}